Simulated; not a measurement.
{"material": "amorphous Sb₃₇Ge₂₇Te₃₆", "family": "selector and phase-change alloys", "design": {"base": "Ge", "second": "Sb", "second_percent": 37, "third": "Te", "third_percent": 36, "fourth": null, "fourth_percent": 0}, "nominal_atomic_percent": {"Ge": 27.0, "Sb": 37.0, "Te": 36.0}, "method": "One cell of this glass, which learned potentials quenched from the melt and DFT then relaxed. One cell's values scatter about the glass's. The melts were cooled under a load, which was chosen to bring six trial glasses near their measured densities. So fast a quench leaves more disorder than a real glass has, and the composition may really crystallise or unmix. VASP then calculated the cells in r²SCAN+rVV10 at one k-point, without spin. A cell counts as relaxed if no force is over 0.15 eV/Å. A learned potential proposes how the ions follow a strain or a field, and directions in which it slides are pinned. That can leave one cell's modulus a fifth too high. The moduli are Voigt's averages, an upper bound. Neighbours are counted within 0.4 Å of the sum of their covalent radii but not across four-membered rings, and their means are over the atoms. The mean bond length averages each kind of bond's median. The formation energy is from the elements' crystals and molecules, whose runs had their own cutoff and k-meshes, with no correction. The electrons' responses are plain r²SCAN's. The spectrum is of independent electrons on a finer mesh, with the empty bands raised by HSE06's shift. Tauc's line is fitted where α is 100,000 to 400,000 per cm. The index is at 1550 nm, from that spectrum alone. The index leaves out the defects' absorption, below the Tauc gap or under 0.25 eV in r²SCAN. A nearly gapless cell's index can be a fifth from the others'.", "check_against_measurements": {"summary": "Against measurements on chalcogenide films and glasses, this method's mean error, and its root-mean-square error in a change, were: density 3% low and 4% (32 cases, and 1 with no value); Young's modulus 14% low and 20% (32 cases); index 7% high and 11% (18 cases); dielectric constant κ 4% high and 24% (8 cases, and 2 with no value); Tauc gap 22% low and 29% (27 cases). Over amorphous materials of all sorts, they were 1% high and 2% for 50 bond lengths, and 1% high and 13% for 53 coordination numbers. Between like materials the Tauc gap did no better than predicting no change. There were too few cases to judge dielectric constant κ. No formation energy or thermal conductivity was compared.", "properties": {"density": {"bar": "met", "least_change_taken_as_resolved": "10%"}, "Young's modulus": {"bar": "missed, with an error in a change of 20%, against a bar of 13% and 44% for predicting no change", "least_change_taken_as_resolved": "22%"}, "refractive index": {"bar": "missed, with an error in a change of 11%, against a bar of 3.5% and 22% for predicting no change", "least_change_taken_as_resolved": "13%"}, "mean bond length": {"bar": "missed, with an error in a change of 2.7% among films, against a bar of 2% and 22% for predicting no change", "least_change_taken_as_resolved": "4%"}, "mean coordination number": {"bar": "missed, with an error in a change of 13% (15% among films), against a bar of 10% and 69% for predicting no change", "least_change_taken_as_resolved": "17%"}}, "failed": {"Tauc gap, between like materials": "an error in a change of 29%, against a bar of 9% and 24% for predicting no change"}}, "atoms_in_the_cell": {"Ge": 26, "Sb": 36, "Te": 35}, "density_g_per_cm3": 5.868, "youngs_modulus_gpa": 34.91, "mean_coordination": 3.113, "mean_bond_length_angstrom": 2.789, "formation_energy_ev_per_atom": 0.092, "bulk_modulus_gpa": 25.025, "shear_modulus_gpa": 13.771, "failures": [], "structure_from_the_learned_potential": {"cubic_cell_side_angstrom": 14.325, "positions_angstrom": {"Ge": [[0.943, 3.921, 5.426], [1.495, 5.432, 13.925], [10.353, 12.653, 12.859], [5.479, 0.516, 4.486], [2.557, 5.14, 9.524], [13.522, 4.514, 13.581], [1.615, 7.781, 0.383], [8.13, 9.382, 5.249], [0.311, 4.432, 3.091], [4.537, 11.01, 4.386], [2.117, 12.854, 2.207], [2.057, 12.513, 8.625], [6.545, 9.122, 12.872], [7.232, 13.447, 1.185], [0.163, 6.913, 3.279], [4.563, 11.098, 6.879], [2.837, 4.674, 11.957], [4.062, 5.751, 2.365], [10.868, 1.186, 9.851], [7.531, 8.324, 9.27], [5.159, 12.555, 0.149], [5.671, 4.788, 3.999], [9.21, 2.719, 5.156], [0.366, 8.519, 10.875], [2.594, 14.182, 5.502], [12.395, 11.638, 10.546]], "Sb": [[8.884, 8.836, 11.517], [10.816, 6.569, 2.789], [5.777, 4.308, 6.665], [6.282, 10.663, 8.843], [0.008, 2.098, 0.211], [2.124, 10.108, 7.411], [12.988, 10.785, 2.473], [13.357, 3.416, 7.241], [12.812, 14.102, 13.669], [10.053, 10.541, 2.52], [13.839, 7.82, 5.709], [2.428, 3.792, 1.544], [12.776, 13.567, 3.602], [4.228, 0.761, 11.901], [11.172, 4.574, 0.698], [13.275, 12.048, 6.012], [12.892, 3.964, 11.054], [2.604, 7.911, 2.869], [10.759, 5.645, 10.065], [9.677, 0.474, 1.492], [9.216, 3.34, 9.229], [13.53, 14.12, 10.804], [4.486, 7.417, 12.521], [5.845, 6.03, 0.406], [4.289, 6.614, 8.078], [8.46, 14.228, 9.586], [5.183, 3.452, 12.388], [9.784, 8.254, 0.791], [6.917, 8.616, 1.198], [2.468, 2.553, 8.809], [12.584, 2.795, 2.445], [8.616, 5.072, 6.469], [8.333, 3.099, 12.027], [2.759, 9.662, 13.254], [11.694, 1.597, 5.516], [8.82, 3.02, 2.49]], "Te": [[7.461, 0.366, 12.262], [2.921, 8.974, 9.943], [0.13, 6.123, 9.467], [7.309, 1.278, 6.3], [8.6, 11.455, 0.154], [6.789, 12.516, 3.677], [10.949, 14.04, 7.469], [3.98, 10.529, 1.405], [3.547, 0.242, 0.364], [6.012, 2.498, 2.576], [10.988, 2.211, 12.733], [1.034, 0.758, 3.439], [9.846, 13.554, 3.997], [2.066, 6.219, 5.951], [1.518, 12.439, 11.171], [8.107, 11.528, 6.924], [13.35, 7.916, 1.068], [1.343, 11.17, 4.532], [9.632, 11.753, 10.321], [12.006, 5.615, 6.079], [5.509, 8.633, 5.084], [1.613, 2.196, 11.665], [12.046, 10.482, 12.85], [0.487, 14.254, 7.364], [8.033, 6.179, 3.824], [3.184, 2.582, 5.762], [5.641, 11.517, 12.084], [11.574, 9.627, 4.983], [0.373, 12.045, 0.318], [5.26, 2.659, 9.584], [4.409, 13.56, 8.155], [13.196, 9.762, 8.952], [9.337, 6.167, 12.474], [6.452, 6.055, 9.885], [9.237, 7.986, 7.35]]}}, "structure_relaxed_by_dft": {"cubic_cell_side_angstrom": 14.484, "positions_angstrom": {"Ge": [[0.857, 3.813, 5.4], [1.541, 5.455, 14.095], [10.703, 12.725, 12.662], [5.551, 0.435, 4.393], [2.606, 5.32, 9.871], [13.665, 4.52, 13.806], [1.573, 7.767, 0.548], [8.192, 9.253, 5.09], [0.271, 4.43, 3.073], [4.84, 11.407, 4.466], [2.132, 12.772, 2.359], [2.136, 12.644, 8.664], [6.754, 9.465, 13.049], [7.579, 14.127, 0.36], [0.075, 6.888, 3.36], [4.795, 11.423, 6.953], [3.254, 5.404, 12.267], [4.05, 5.851, 2.479], [11.05, 1.237, 9.895], [7.602, 8.542, 9.378], [5.38, 12.595, 0.412], [5.6, 4.761, 4.139], [9.245, 2.824, 5.276], [0.637, 8.758, 10.981], [2.475, 14.25, 5.55], [12.747, 11.748, 10.508]], "Sb": [[9.041, 8.919, 11.655], [10.735, 6.701, 2.909], [5.549, 4.209, 6.809], [6.696, 11.047, 8.791], [14.451, 2.059, 0.343], [2.442, 10.208, 7.464], [13.169, 10.823, 2.394], [13.466, 3.279, 7.248], [12.981, 14.253, 13.743], [10.24, 10.798, 2.354], [13.844, 7.678, 5.837], [2.485, 3.867, 1.573], [12.757, 13.529, 3.719], [4.011, 0.856, 12.323], [11.204, 4.683, 0.765], [13.357, 11.948, 6.077], [13.023, 4.089, 11.206], [2.53, 7.953, 3.071], [10.842, 5.72, 10.265], [10.003, 0.657, 1.535], [9.319, 3.362, 9.37], [13.863, 14.311, 10.924], [4.579, 7.684, 12.926], [5.944, 6.296, 0.614], [4.3, 6.625, 8.189], [8.835, 14.24, 9.284], [5.203, 3.549, 12.572], [9.828, 8.38, 0.812], [6.989, 8.926, 1.253], [2.413, 2.742, 9.164], [12.628, 2.862, 2.502], [8.403, 5.095, 6.723], [8.521, 2.971, 12.156], [2.535, 9.754, 13.54], [11.743, 1.627, 5.427], [8.899, 3.109, 2.536]], "Te": [[7.493, 0.297, 12.087], [3.195, 9.104, 10.054], [0.17, 6.279, 9.76], [7.417, 1.177, 6.234], [8.846, 11.797, 14.344], [6.92, 12.798, 3.247], [11.203, 14.238, 7.533], [3.859, 10.509, 1.48], [3.585, 0.123, 0.592], [6.079, 2.502, 2.604], [11.168, 2.24, 13.038], [0.723, 0.497, 3.507], [9.674, 13.772, 3.998], [1.832, 6.15, 6.165], [1.554, 12.5, 11.222], [8.653, 11.354, 6.799], [13.438, 7.899, 1.106], [1.236, 11.03, 4.701], [9.958, 11.766, 10.181], [12.0, 5.558, 6.426], [5.488, 8.884, 5.159], [1.474, 2.173, 11.839], [12.34, 10.544, 12.799], [0.459, 14.308, 7.431], [7.914, 6.199, 4.05], [3.1, 2.479, 5.652], [5.474, 11.64, 12.295], [11.577, 9.746, 4.902], [0.383, 12.099, 0.377], [5.215, 2.67, 9.834], [4.434, 13.827, 8.246], [13.642, 9.834, 8.94], [9.332, 6.205, 12.636], [6.473, 6.29, 10.009], [9.245, 8.005, 7.35]]}}, "run_times": ["melt and quench on a learned NEP in LAMMPS, and an anneal on PET-MAD-S 1.6, 6 runs (97 to 103 atoms): 793 to 879 s each on 4 vCPUs (AMD EPYC).", "r²SCAN+rVV10 relaxation in VASP, 6 runs (97 to 103 atoms): 616 to 933 s each on 16 vCPUs (AMD EPYC, Intel Xeon).", "r²SCAN response to a field in VASP, with no result, 2 runs: 59 to 64 s each on 16 vCPUs (AMD EPYC).", "r²SCAN+rVV10 elastic constants in VASP, 6 runs (97 to 103 atoms): 690 to 1,100 s each on 16 vCPUs (AMD EPYC, Intel Xeon).", "HSE06 levels in VASP, 4 runs (97 to 103 atoms): 133 to 244 s each on 16 vCPUs (AMD EPYC, Intel Xeon).", "r²SCAN optical spectrum in VASP, 4 runs (97 to 103 atoms): 364 to 557 s each on 16 vCPUs (AMD EPYC).", "r²SCAN response to a field in VASP, 2 runs (97 to 103 atoms): 1,710 to 1,745 s each on 16 vCPUs (Intel Xeon).", "r²SCAN+rVV10 force constants in VASP, 2 runs (97 to 103 atoms): 494 to 683 s each on 16 vCPUs (AMD EPYC)."]}